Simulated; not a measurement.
{"property": "local vibrational modes of a defect", "host": "bulk hexagonal BN", "formula": "BN", "defect": "Al on a site of B paired with C on a site of B", "symbol": "Al_B–C_B", "charge": "+1", "space_group_of_the_host": "P6_3/mmc", "series": ["Local modes of C on a site of B paired with another defect, in bulk hexagonal BN", "Local modes of Al_B–C_B in bulk hexagonal BN, by charge", "Local modes of Al_B–C_B(+1) across hosts"], "method": "Every value is calculated by DFT, and not measured, in the plane-wave PAW program VASP 6.6.1, and is in the meta-GGA r²SCAN unless it's under another method's name. The cell has 96 sites, on the measured lattice (Wyckoff, Crystal Structures, volume 1, 1963), with one mean-value k-point, a cutoff of 500 eV and the PAW files Al, B_GW, C_GW_new and N_GW_new. Its charge has a uniform background, and its forces no correction for that. Each run began with a rough one in PBEsol, from neutral atoms, whose mismatch in charge can set off a BRMIX warning there. The form and spin that it starts from were the lowest at this charge in HSE06, in a search of many sites, shapes and spins in our DFT code, on an earlier build, in which this charge is stable for some Fermi levels. That leaves out states whose carrier spreads into the host's bands. Such a search misses a lower form in about 4% of cases. r²SCAN relaxed that start, and moved the light atom (C#1) by ±0.02 Å along three axes. The other force constants began as the perfect supercell's in r²SCAN, with guessed springs for new bonds. Those that a local mode needs were then calculated, by further moves along it, until at least 95% of it lay along calculated moves. That analysis is by our own code. To compare methods, the screened hybrid HSE06 and the GGAs PBEsol and RPBE were each set to relax the defect in that cell, and to move one light atom there along its stiffest axis. All keep that one lattice. Each method's own would change its values. There is no dispersion term, spin–orbit coupling, temperature or zero-point expansion of the lattice.", "lab_check": "For modes of heavier atoms, r²SCAN passed a check against 45 measured lines in semiconductors, with none in an oxide. It found no mode for one. Its harmonic values of the rest were 2.0% off on average and 9% at worst, and its changes between defects in one host were 8% off, with the right sign in 269 of the 270 that were over 3%. HSE06 was about 2% off, and PBEsol and RPBE 3 to 4% too low. Over both H and heavier atoms, 45 isotope shifts were 4.6% off. Most of the measured lines were read in abstracts, reviews and tables, and no mode in a gap of the host's bands was among them.", "known_error": "In 95 defects in oxides, nitrides and other crystals with wide gaps, a cell of about twice this size changed local modes by 0.5% on average and 2.6% at most, but for one that relaxed otherwise. A 2×2×2 k-mesh changed those of about 120 defects by 0.2% on average and 3% at most. Harder PAW files at 950 eV changed 115 defects' modes by 0.5% on average and 7% at most. Moving every atom changed three defects' by at most 0.2%. A mode near a band's edge can count as local in one cell and not in another, and one can be missed if it's weakly localised, above all in a gap, or if it lies mostly on a displaced neighbour. Under 1,000 cm⁻¹ HSE06's values, which come from its forces, are now and then rough. ", "definitions": "A local mode here lies outside the perfect crystal's phonon bands (over 1% above their top, or in a gap and 2.5% clear of them), and has at least 30% of its kinetic energy on the light atoms and their neighbours. The defect's other atoms may have modes of their own, which are given apart, and only where they were calculated and lie over 2% above the bands. The point group is that of the atoms within about 3 Å of the defect, to 0.05 Å. Modes that it makes degenerate are given as one, at their mean, since the cell's shape and its k-points can split them, and can lower the point group too. Wavenumbers are harmonic unless they're called anharmonic, and are for each element's commonest isotope. Whether a mode shows in infrared absorption or Raman scattering isn't calculated. A light atom's force constants and own wavenumbers are with every other atom held, along its three principal axes, and aren't lines of a spectrum. Its quartiles are those of the wavenumbers among which its kinetic energy along that axis is shared once all atoms move. Inside the host's bands these are rough, since they rest mostly on the perfect crystal's force constants, and are no sharp lines. A small v is a vacancy.", "structure_in_r²SCAN": {"shape": "One C lies on a 3-fold site of B, with 3 N at 1.33 to 1.39 Å. One Al lies 0.98 Å from a 3-fold site of B, with 4 N at 1.75 to 2.03 Å. Those two atoms are 2.73 Å apart.", "point_group": "C1", "atoms_Å": {"C#1": "0.000 0.000 0.000", "N#2": "-1.106 -0.724 0.172", "N#3": "1.187 -0.665 -0.140", "N#4": "-0.045 1.390 -0.015", "Al#5": "-2.576 0.024 0.893"}, "largest_force_left_eV/Å": 0.002}, "electrons_in_r²SCAN": {"net_spin_μB": 0, "least_gap_within_one_spin_at_the_k_point_eV": 3.79, "energies_of_other_net_spins_above_it_unrelaxed_eV": {"2 μB": 3.93}}, "top_of_the_host's_phonon_bands_in_r²SCAN": "1541 cm⁻¹, from the force constants of a perfect cell of 168 sites. Those lack the long-range field of the longest longitudinal optical waves, which may lie higher, or in a gap. Without that field a gap among the optical bands can also close, and a mode in it then isn't listed.", "local_modes": "In r²SCAN none was found about C#1, whose motion is shared among the host's own modes, or only weakly localised.", "light_atoms_in_r²SCAN": [{"atom": "C#1", "neighbours_Å": {"N#2": 1.333, "N#3": 1.367, "N#4": 1.391}, "principal_axes": [{"axis": "0.90 0.41 -0.13", "force_constant_eV/Å²": 69.8, "own_wavenumber_cm⁻¹": 1258, "quartiles_cm⁻¹": [770, 1420, 1550]}, {"axis": "-0.40 0.91 0.07", "force_constant_eV/Å²": 59.9, "own_wavenumber_cm⁻¹": 1165, "quartiles_cm⁻¹": [700, 1260, 1380]}, {"axis": "0.14 -0.01 0.99", "force_constant_eV/Å²": 21.3, "own_wavenumber_cm⁻¹": 694, "quartiles_cm⁻¹": [670, 790, 800]}]}], "own_wavenumber_of_C#1_along_its_stiffest_axis": {"by_method_cm⁻¹": {"r²SCAN": 1258, "HSE06": 1278, "PBEsol": 1252, "RPBE": 1248}, "methods'_range_as_%_of_their_mean": 2.3}, "bonds_by_method_Å": {"mean from C#1 to N#2 and N#3": {"r²SCAN": 1.35, "HSE06": 1.347, "PBEsol": 1.352, "RPBE": 1.354}}, "host_crystal": {"primitive_cell_Å": ["2.5040 0.0000 0.0000", "-1.2520 2.1685 0.0000", "0.0000 0.0000 6.6610"], "supercell_matrices": {"96 sites": [[3, 0, 1], [-3, 0, 1], [-2, -4, -1]]}}, "run_times": ["r²SCAN relaxation, force constants and local modes, in VASP, in the small cell (96 atoms): 1,242 s on 16 vCPUs (Intel Xeon).", "HSE06 relaxation and displacements, in VASP, in the small cell (96 atoms): 2,290 s on 16 vCPUs (AMD EPYC).", "PBEsol relaxation and displacements, in VASP, in the small cell (96 atoms): 336 s on 16 vCPUs (Intel Xeon).", "RPBE relaxation and displacements, in VASP, in the small cell (96 atoms): 589 s on 16 vCPUs (Intel Xeon).", "r²SCAN single point at another spin, in VASP, in the small cell (96 atoms): 158 s on 16 vCPUs (AMD EPYC)."]}